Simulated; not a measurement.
{"formula": "TiVS4", "space_group": "C2/m", "property": "magnetic ordering temperature, exchange couplings and magnons", "method": {"name": "r²SCAN linear response, with a classical Monte Carlo", "program": "The DFT code and UppASD 6.0.2"}, "notes": ["The spins are turned slightly, with all the electrons free to relax, and the energy is mapped on E = −Σ J e·e over pairs of unit vectors, so a positive J favours parallel spins.", "The Curie–Weiss temperature is much rougher than an ordering temperature, and can have the wrong sign where couplings compete.", "A coupling's neighbours are the number of such pairs that an atom of its first site has, on average.", "The remaining notes are on the crystal's structure and ground state.", "Without a U, r²SCAN+rVV10 can turn an insulating sulfide or selenide with moments into a metal, as r²SCAN did GaV₄S₈ in our tests, though most such metals had no gap in HSE06 either.", "r²SCAN+rVV10 can give a metal moments that are too large, or that the real one lacks, and can choose the wrong order."], "caution": "Some of these results are doubtful; see the notes after them.", "values": {"curie_temperature_K": 332, "mean_field_temperature_K": 495, "curie_weiss_temperature_K": 495, "model_keeps_the_order": true, "magnon_bandwidth_meV": 366, "spin_wave_stiffness_meV_Å2": 673, "exchange_stiffness_pJ_per_m": 2.5, "mean_spins_with_what_they_induce_μB": {"V": 1.03}, "chief_couplings": [{"pair": "V–V", "distance_Å": 3.32, "neighbours": 2, "J_meV": 25.7}, {"pair": "V–V", "distance_Å": 5.77, "neighbours": 2, "J_meV": 7.5}, {"pair": "V–V", "distance_Å": 6.65, "neighbours": 4, "J_meV": 9.8}, {"pair": "V–V", "distance_Å": 6.65, "neighbours": 2, "J_meV": 4.7}, {"pair": "V–V", "distance_Å": 6.65, "neighbours": 8, "J_meV": 0.5}, {"pair": "V–V", "distance_Å": 8.8, "neighbours": 4, "J_meV": 1.5}]}, "structure": {"cell": {"a": 12.859, "b": 3.325, "c": 5.772, "beta": 116.45}, "sites": [["Ti", "2a", 0, 0, 0], ["V", "2d", 0, 0.5, 0.5], ["S", "4i", 0.1226, 0, 0.4607], ["S", "4i", 0.3757, 0, 0.0454]], "relaxed_in": "r²SCAN+rVV10", "starting_structure": "a calculated one from the Alexandria database"}, "ground_state": {"method": "r²SCAN+rVV10", "program": "dft", "energy_above_hull_meV_per_atom": 35, "magnetic_order": "ferromagnetic", "kind_of_order_is_decided_in_this_method": false}, "notes_on_the_results": {"notes": ["In this calculation it is a metal. The moment on Ti (0.11 μB) counts as induced, and not as a spin. Induced moments are by Hirshfeld's partitioning.", "All of one atom's couplings add up to: V +128 meV. The model fades them out between 12 and 24 Å, and each sum is of the faded ones, though the chief couplings are given whole.", "In the model this order is stable against every small turn, so no spiral, canting or other order lies lower.", "In one direction its order has next to no stiffness, since its layers or chains are hardly coupled or since couplings cancel, and a lone layer or chain of such spins never quite orders. So the Monte Carlo's figure is only an estimate: the temperature at which the order spreads across the finite sample that was simulated, or across one of its layers. Whether and where the real crystal orders would depend on its anisotropy and on quantum fluctuations, which are left out.", "The magnons are from linear spin-wave theory without anisotropy. Their stiffness is the geometric mean of three principal values that run from 77 to 2300 meV Å². The higher magnons would be broadened by the electrons' spin flips. The model holds these small moments at a fixed size, so its magnons may be far off.", "The response is on a k-mesh of 972 points, with a smearing of 0.1 eV.", "Moments this small change their size as they turn, which the model leaves out, so the temperatures may be wrong by a factor of two or more.", "A metal's distant couplings converge slowly. In our test on 142 metals of up to 16 atoms, by the force theorem, a k-mesh 1.5 times as fine, with the couplings faded out by 36 Å, changed the mean-field temperature by a median 1%. It changed those stiffnesses and magnon speeds that we would give as values by a median 3%, and one in ten by over 14%, and it reversed the order's stability against small turns in 9 of the metals.", "The remaining notes are on the crystal's structure and ground state.", "The magnetic order is undecided, since the lowest states are too close to rank with confidence."]}, "run_times": {"this_property": ["r²SCAN single point (6 atoms, 135 k-points, spin-polarised, light settings): 7 s on 4 vCPUs (AMD EPYC).", "r²SCAN single point with exchange couplings (6 atoms, 972 k-points, spin-polarised): 5.3 min on 8 vCPUs (Intel Xeon).", "UppASD, classical Heisenberg Monte Carlo temperature scan with the model's ground state and spin waves (1 spin and 271 couplings per cell, supercells of some thousands of spins): 3.8 min on 2 vCPUs (AMD EPYC).", "Together these used 51 vCPU-minutes."]}}